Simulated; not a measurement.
{"formula": "Rb2TeS4", "space_group": "C2/m", "property": "refractive index and optical absorption", "method": {"name": "r²SCAN+rVV10 by independent particles, moved to HSE06's gap, without excitons, local fields, phonons or spin–orbit coupling", "program": "dft", "known_error": "In our tests on 54 crystals with direct gaps over 1.2 eV, it missed the refractive index measured below the gap by 3% on average, while Abbe numbers were about a quarter too high, and absorption near the edge was often only half the measured."}, "notes": ["If p, d or f levels of Te form a band edge, spin–orbit coupling mixes them, which can brighten a weak or forbidden transition, though not one that parity forbids, and can shrink the spread between polarisations.", "The onsets share the error of HSE06's gap. In our tests on 150 semiconductors to which it gave 1 to 4 eV, HSE06 missed the measured gap by 0.3 eV on average, and was up to about 1 eV too narrow in ionic ones.", "Coordinates of k are in the reciprocal axes of the conventional cell.", "The remaining notes are on the crystal's structure and ground state.", "The gap in r²SCAN+rVV10 is typically 20 to 30% too narrow, by our tests."], "structure": {"cell": {"a": 10.8, "b": 8.146, "c": 4.997, "beta": 113.5}, "sites": [["Rb", "4i", 0.3228, 0, 0.6883], ["Te", "2a", 0, 0, 0], ["S", "8j", 0.0732, 0.2376, 0.7118]], "relaxed_in": "r²SCAN+rVV10", "starting_structure": "a calculated one, made by putting other elements into a structure from the Materials Project or the Crystallography Open Database and relaxing it with the learned potential PET-OMat"}, "values": {"refractive_index_at_long_wavelengths": 2.48, "electronic_permittivity": 6.16, "refractive_index_at_589_nm": 2.87, "refractive_index_at_589_nm_by_polarisation": {"nearly perpendicular to the bc plane": 2.22, "along b": 3.03, "at 7° from c": 3.25}, "birefringence_at_long_wavelengths": 0.667, "birefringence_at_589_nm": 1.027, "abbe_number": null, "onset_of_direct_absorption_at_1_per_μm_eV": 2.47, "onset_above_band_gap_eV": 0.1, "onset_of_direct_absorption_at_10_per_μm_eV": 2.64, "direct_absorption_at_589_nm_per_μm": 0, "efficiency_of_an_ideal_solar_cell_0.5_μm_thick_by_direct_absorption_percent": 12.4}, "ground_state": {"method": "r²SCAN+rVV10", "program": "dft", "energy_above_hull_meV_per_atom": 0, "magnetic_order": "none"}, "notes_on_the_results": {"notes": ["Every transition is moved up by 0.58 eV, which makes the least direct gap 2.47 eV, as in HSE06. The band gap in HSE06 is 2.36 eV, and without phonons nothing is absorbed between the two.", "The transition across r²SCAN+rVV10's least direct gap, at a point near k = (0.68, 0.4, −0.33), is weak: its Kane energy 2|p|²/m is 0.70 eV, as a mean over polarisations. The first transition at that point whose mean Kane energy is 1 eV or more lies 0.62 eV higher.", "Some polarisation reaches 1 per μm at 2.47 eV, and at 2.70 eV all of them do, a spread of 0.24 eV. The first polarisation lies along b and the last at 47° from c, 90° apart.", "Up to 9 eV, the mean ε₂, smoothed by 0.1 eV, has peaks of 12 at 3.1 eV and 5.6 at 6.9 eV.", "The mean index rises by 0.6875 from 656 to 486 nm, for an Abbe number of 2.7, which doesn't count, since the crystal absorbs at or near those wavelengths.", "Sunlight (AM1.5G) offers 8.0 mA/cm² above the band gap of 2.36 eV, of which a film 500 nm thick on a mirror, with no reflection at its front, absorbs 6.6 by direct transitions. With only the radiative loss of a perfect absorber with that gap, a film's efficiency would be 12.4%."]}, "run_times": {"this_property": ["HSE06 single point with band energies (7 atoms, 45 k-points, bands at 8 k-points): 12 s on 16 vCPUs (AMD EPYC).", "r²SCAN+rVV10 single point with independent-particle optics (7 atoms, 96 k-points, 66 bands, k·p interpolation between the k-points): 24 s on 4 vCPUs (AMD EPYC).", "r²SCAN+rVV10 single point with independent-particle optics (7 atoms, 96 k-points, 1 k-point for the optics, 14 empty bands): 15 s on 4 vCPUs (AMD EPYC).", "Together these used 5.8 vCPU-minutes."]}}